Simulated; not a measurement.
{"formula": "Ca3Co(SeO3)4", "space_group": "I4_1/a", "property": "dielectric response", "method": {"name": "r²SCAN+U (U = 2.3 eV on Co) finite displacements for the vibrations and the Born charges, by forces and Berry phases, and HSE06 perturbation theory for the electronic permittivity, at 0 K, in its magnetic order", "program": "dft", "known_error": "In our tests of this method on magnetic insulators in which HSE06 gave a value, most of them with a U, the electronic permittivity was typically 5% from the measured one (12 crystals, whose mean errors reached 10%), and the static one typically 7% (15, many measured at room temperature, whose mean errors reached 21%)."}, "notes": ["Perturbation theory here doesn't take r²SCAN with spin, so the electronic permittivity is HSE06's, on the same structure.", "The indices and the reflectance, at normal incidence, hold well below the gap and above the vibrations, and the polarisability is by Clausius and Mossotti's relation. A single permittivity is a mean over directions, and the single index and the reflectance follow from the mean electronic permittivity. The principal indices are listed lowest first, and the birefringence is their spread.", "Tensors have x along a and y in the plane of a and b, and a Born tensor is that of the atom at its site's listed position, with a row for each direction of the field. An element's sites are numbered in the structure's order.", "The listed frequencies are harmonic, at Γ and transverse, with each degenerate set given once. Stability away from Γ wasn't calculated.", "The remaining notes are on the crystal's structure and ground state.", "In our tests on oxides, the gap in r²SCAN with a U missed measured ones by 0.5 eV on average, and was about as often too wide as too narrow.", "r²SCAN+U can choose the wrong magnetic order, or give one to a crystal that really has none."], "caution": "The crystal's structure or ground state is in some doubt; see the notes after the results.", "values": {"static_permittivity": 7.69, "electronic_permittivity": 2.8, "ionic_permittivity": 4.89, "refractive_index": 1.67, "principal_refractive_indices": [1.651, 1.686, 1.686], "birefringence": 0.035, "reflectance_below_the_gap": 0.064, "electronic_polarisability_Å3_per_formula_unit": 29.1, "static_permittivity_tensor": [[8.65, 0, 0], [0, 8.65, 0], [0, 0, 5.77]], "electronic_permittivity_tensor": [[2.84, 0, 0], [0, 2.84, 0], [0, 0, 2.73]], "born_charges_e": [{"site": "Ca1", "mean": 2.3, "tensor": [[2.57, -0.18, 0], [0.18, 2.57, 0], [0, 0, 1.76]]}, {"site": "Ca2", "mean": 2.63, "tensor": [[2.37, 0.2, 0], [-0.21, 2.56, 0], [0, 0, 2.95]]}, {"site": "Co", "mean": 2.07, "tensor": [[2.15, -0.39, 0], [0.39, 2.15, 0], [0, 0, 1.9]]}, {"site": "Se", "mean": 2.35, "tensor": [[2.02, 0.41, 0.54], [0.24, 2.85, -0.14], [0.45, 0.01, 2.2]]}, {"site": "O1", "mean": -1.54, "tensor": [[-1.31, 0.2, 0.94], [-0.01, -1.37, 0.31], [0.49, -0.07, -1.95]]}, {"site": "O2", "mean": -1.62, "tensor": [[-2.44, -0.04, -0.65], [0.46, -1.32, 0.37], [-0.29, 0.22, -1.1]]}, {"site": "O3", "mean": -1.6, "tensor": [[-2.1, -0.28, -0.37], [-0.48, -1.15, -0.25], [-0.81, -0.26, -1.54]]}], "infrared_active_frequencies_cm-1": [51, 74, 80, 102, 103, 115, 122, 156, 165, 180, 196, 215, 221, 245, 263, 284, 305, 362, 362, 453, 454, 504, 516, 684, 713, 762, 777, 830, 843], "permittivity_that_each_adds": [0.4, 1.12, 0.0, 0.48, 0.0, 0.02, 0.02, 0.31, 0.37, 0.01, 0.06, 0.05, 0.2, 0.03, 0.2, 0.25, 0.32, 0.09, 0.15, 0.04, 0.08, 0.17, 0.0, 0.28, 0.01, 0.06, 0.13, 0.03, 0.0], "other_optical_frequencies_cm-1": [32, 66, 69, 79, 82, 82, 97, 106, 106, 106, 112, 131, 131, 131, 136, 151, 154, 156, 163, 182, 192, 202, 216, 228, 235, 240, 247, 257, 265, 284, 287, 295, 302, 359, 360, 361, 381, 456, 464, 489, 501, 510, 511, 513, 517, 694, 694, 738, 745, 776, 779, 805, 840, 840, 849, 853, 862], "highest_polar_longitudinal_frequency_cm-1": 852}, "structure": {"origin_choice": 2, "cell": {"a": 7.589, "c": 22.575}, "sites": [["Ca", "4a", 0, 0.25, 0.125], ["Ca", "8e", 0, 0.25, 0.3009], ["Co", "4b", 0, 0.25, 0.625], ["Se", "16f", 0.1689, 0.0703, 0.4414], ["O", "16f", 0.0825, 0.446, 0.8752], ["O", "16f", 0.0991, 0.0599, 0.6746], ["O", "16f", 0.1283, 0.3948, 0.0306]], "relaxed_in": "r²SCAN+U (U = 2.3 eV on Co)", "starting_structure": "a calculated one from the Materials Project"}, "ground_state": {"method": "r²SCAN+U", "program": "dft", "energy_above_hull_meV_per_atom": 0, "magnetic_order": "ferromagnetic", "kind_of_order_is_decided_in_this_method": false}, "notes_on_the_results": {"notes": ["Of the 4.89 that the ions add to the mean permittivity, 1.12 comes from the vibration at 74 cm⁻¹ (kinetic energy 38% O, 26% Ca, 21% Se and 15% Co), 0.48 from that at 102 cm⁻¹ (56% O, 22% Ca and 22% Se) and 0.40 from that at 51 cm⁻¹ (56% Se and 38% O). The polar vibrations' mean frequency, weighted by what each adds and taken over inverse squares, is 103 cm⁻¹.", "The lowest optical vibration's kinetic energy is 34% Se, 33% O, 17% Co and 16% Ca, and the highest one's 89% O and 11% Se.", "The structure's symmetry forbids piezoelectricity.", "For comparison, the crystal was relaxed again and calculated wholly in PBEsol, with a U of 3.32 eV on Co. Its volume there is 0.7% smaller. That gives a mean electronic permittivity of 3.15 and a static one of 8.84, with the lowest vibration at 27 cm⁻¹. That relaxation, and any run in PBEsol with phonons or Berry phases, count in this record's times, but not in its values.", "The remaining notes are on the crystal's structure and ground state.", "The magnetic order is undecided, since the lowest states are too close to rank with confidence.", "The gap depends on the order: in r²SCAN+U and on the same k-points, another state, with opposed spins and no net moment, has a gap that is 0.06 eV wider."]}, "run_times": {"this_property": ["r²SCAN+U finite-difference Γ-point phonons with their ground state (40 atoms, 3×3×3 k-mesh, spin-polarised): 62 min on 16 vCPUs (AMD EPYC).", "r²SCAN+U single point with Berry-phase polarisation, 32 runs (40 atoms, 3×3×3 k-mesh, spin-polarised): 2.8 to 7.0 min each on 16 vCPUs (AMD EPYC), summing to 3.1 h.", "HSE06 single point (40 atoms, 9 k-points, spin-polarised): 6.1 min on 16 vCPUs (AMD EPYC).", "HSE06 DFPT permittivity and Born charges with their ground state (40 atoms, 9 k-points, spin-polarised): 36 min on 32 vCPUs (AMD EPYC).", "PBEsol+U single point, 3 runs (40 atoms, spin-polarised): from 11 s (3×3×3 k-mesh) to 24 s (75 k-points) on 16 vCPUs (AMD EPYC), summing to 55 s.", "PBEsol+U search for the lowest filling of the orbitals (40 atoms, 9 k-points, spin-polarised, light settings): 55 s on 16 vCPUs (AMD EPYC).", "PBEsol+U relaxation (40 atoms, 3×3×3 k-mesh, spin-polarised, 5 steps): 22 s on 16 vCPUs (AMD EPYC).", "PBEsol+U single point with band energies, 3 runs (40 atoms, 75 k-points, spin-polarised): from 48 s (bands at 30 k-points) to 63 s (bands at 36 k-points) on 16 vCPUs (AMD EPYC), summing to 2.7 min.", "PBEsol+U DFPT Γ-point phonons, permittivity and Born charges with their ground state (40 atoms, 3×3×3 k-mesh, spin-polarised): 1.7 h on 16 vCPUs (AMD EPYC).", "Together these used 116 vCPU-hours."]}}